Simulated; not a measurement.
{"formula": "BaPd4Si4", "space_group": "I4/m", "property": "electric field gradients and quadrupole couplings", "method": {"name": "r²SCAN", "program": "our DFT code", "known_error": "In our tests on 74 crystals, 83 quadrupole couplings of various elements lay typically 10% from the measured ones, and within 25% four times in five, though small ones can be far off."}, "notes": ["The gradients are for atoms at rest. Vzz is the tensor's principal value of largest size. A coupling is the size of eQVzz/h, for the isotope's tabulated quadrupole moment Q (Stone, IAEA, INDC(NDS)-0833, 2021).", "The gradient at Pd is what is left of large parts that cancel. In our repeats of gradients over 0.3 × 10²¹ V/m² that passed our other checks, our DFT code's and VASP's sizes differed by over a quarter at 3 of 36 sites of Pd and 12 of 55 of Pt."], "caution": "Some of these results are doubtful; see the notes after them.", "structure": {"cell": {"a": 8.478, "c": 4.58}, "sites": [["Ba", "2a", 0, 0, 0], ["Pd", "8h", 0.1895, 0.3341, 0], ["Si", "8h", 0.1161, 0.6098, 0]], "relaxed_in": "r²SCAN", "starting_structure": "a calculated one, made by putting other elements into a structure from the Materials Project or the Crystallography Open Database and relaxing it with the learned potential PET-OMat"}, "values": {"sites": {"Ba": {"Vzz_1e21_V_per_m2": 12.8, "asymmetry": 0.0, "Vzz_axis": "along c", "isotope": "137Ba", "quadrupole_coupling_size_MHz": 72.9, "highest_NQR_line_MHz": 36.4}, "Pd": {"Vzz_1e21_V_per_m2": 7.49, "asymmetry": 0.2, "isotope": "105Pd", "quadrupole_coupling_size_MHz": 120, "highest_NQR_line_MHz": 35.6}, "Si": {"Vzz_1e21_V_per_m2": -1.85, "asymmetry": 0.99}}}, "ground_state": {"method": "r²SCAN", "program": "our DFT code", "energy_above_hull_meV_per_atom": 0, "magnetic_order": "none"}, "notes_on_the_results": {"notes": ["At Pd and Si, a coarser mesh of k-points may change the gradient by up to a quarter, or by 0.04 × 10²¹ V/m² where it is small.", "Where the asymmetry is near 1, Vzz's sign and axis say little.", "The remaining notes are on the crystal's structure and ground state.", "The crystal's relaxation began in space group I4 with 9 atoms in the primitive cell, and ended within 0.03 Å of the higher symmetry of space group I4/m.", "Learned potentials relaxed some other structures of this formula and put them higher, and DFT didn't calculate them, so one may still be lower."]}, "run_times": {"this_property": ["Our DFT code, r²SCAN single point with electric field gradients, 2 runs (9 atoms): 15 s (1,215 k-points) and 30 s (2,592 k-points) on 16 vCPUs (AMD EPYC)."]}}